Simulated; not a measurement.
{"formula": "RhNb3S6", "space_group": "P6_322", "property": "electric field gradients and quadrupole couplings", "method": {"name": "r²SCAN", "program": "dft", "known_error": "In our tests on 74 crystals, 83 quadrupole couplings of various elements lay typically 10% from the measured ones, and within 25% four times in five, though small ones can be far off."}, "notes": ["The gradients are for atoms at rest. Vzz is the tensor's principal value of largest size. A coupling is the size of eQVzz/h, for the isotope's tabulated quadrupole moment Q (Stone, IAEA, INDC(NDS)-0833, 2021). A site's number counts its element's sites in the structure's order."], "caution": "Some of these results are doubtful; see the notes after them.", "values": {"sites": {"Rh": {"Vzz_1e21_V_per_m2": -1.35, "asymmetry": 0.0}, "Nb1": {"Vzz_1e21_V_per_m2": -0.91, "asymmetry": 0.0, "Vzz_axis": "along c", "isotope": "93Nb", "quadrupole_coupling_size_MHz": 7.07, "highest_NQR_line_MHz": 1.18}, "Nb2": {"Vzz_1e21_V_per_m2": -2.23, "asymmetry": 0.0, "Vzz_axis": "along c", "isotope": "93Nb", "quadrupole_coupling_size_MHz": 17.3, "highest_NQR_line_MHz": 2.88}, "S": {"Vzz_1e21_V_per_m2": 6.69, "asymmetry": 0.24, "isotope": "33S", "quadrupole_coupling_size_MHz": 11.2, "highest_NQR_line_MHz": 5.67}}}, "structure": {"cell": {"a": 5.79, "c": 12.027}, "sites": [["Rh", "2c", "1/3", "2/3", 0.25], ["Nb", "2a", 0, 0, 0], ["Nb", "4f", "1/3", "2/3", 0.5041], ["S", "12i", -0.0008, 0.3318, 0.6302]], "relaxed_in": "r²SCAN", "starting_structure": "a guess, made by putting other elements into another crystal's structure, and relaxing or resizing it with learned potentials"}, "ground_state": {"method": "r²SCAN", "program": "dft", "energy_above_hull_meV_per_atom": 0, "magnetic_order": "none"}, "notes_on_the_results": {"notes": ["By Löwdin's projections, Nb1's d orbitals hold 4.20 electrons, and dxy + dx²−y² − (dxz + dyz)/2 − dz² is +0.20, with z along the axis of Vzz; Nb2's d orbitals hold 4.16 electrons, and dxy + dx²−y² − (dxz + dyz)/2 − dz² is +0.10, with z along the axis of Vzz. These counts move charge from anions to cations, so they compare only between sites with like neighbours, and to about 0.03 electron. A positive imbalance makes Vzz more positive, but uneven p orbitals, which aren't counted, often outweigh it.", "At Rh and S, a coarser mesh of k-points may change the gradient by up to a quarter, or by 0.04 × 10²¹ V/m² where it is small."]}, "run_times": {"this_property": ["r²SCAN single point with electric field gradients, 2 runs (20 atoms): 13 s (324 k-points) and 25 s (726 k-points) on 16 vCPUs (AMD EPYC).", "r²SCAN single point (20 atoms, 324 k-points): 19 s on 16 vCPUs (AMD EPYC).", "Together these used 15 vCPU-minutes."]}}